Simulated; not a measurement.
{"formula": "K3Ag3As2", "space_group": "R-3m", "property": "large polarons", "method": {"name": "r²SCAN+rVV10, by Fröhlich's model and Feynman's solution of it, from the band masses, the Born charges and the vibrations at Γ, with the response to a field in r²SCAN", "program": "dft", "known_error": "In our tests on six simple semiconductors and halides, the electrons' coupling lay within 20% of the value that follows from measurements in five (listed by Devreese, arXiv:cond-mat/0004497) and was half of it in CuCl (whose measured phonon we took from memory), and holes, edges of d or f bands and compounds of Pb, Bi or Po weren't tested."}, "notes": ["Spin–orbit coupling is left out. Where an edge is made of the levels of As, other than s levels, it can change that carrier's mass severalfold, and the other values change with the mass.", "Masses are in electron masses, at the polar phonons' energy from each band edge, and α is the Fröhlich coupling. The model leaves out short-range forces, which can trap a carrier whatever its α.", "Here k is in the reciprocal vectors of the cell that is given.", "The remaining notes are on the crystal's structure and ground state.", "The gap in r²SCAN+rVV10 is typically 20 to 30% too narrow, by our tests."], "caution": "Some of these results are doubtful; see the notes after them.", "values": {"electron_frohlich_coupling": 0.896, "electron_polaron_binding_meV": 15, "electron_polaron_mass_m_e": 0.32, "hole_frohlich_coupling": 1.31, "hole_polaron_binding_meV": 21, "hole_polaron_mass_m_e": 1.0, "mean_longitudinal_polar_phonon_meV": 16}, "structure": {"cell": {"a": 5.909, "c": 21.313}, "sites": [["K", "3a", 0, 0, 0], ["K", "6c", 0, 0, 0.4089], ["Ag", "9d", 0.5, 0, 0.5], ["As", "6c", 0, 0, 0.2557]], "relaxed_in": "r²SCAN+rVV10", "starting_structure": "a measured one from the Crystallography Open Database"}, "ground_state": {"method": "r²SCAN+rVV10", "program": "dft", "energy_above_hull_meV_per_atom": 0, "magnetic_order": "none"}, "notes_on_the_results": {"notes": ["ε∞ is 7.48 and ε₀ is 11.8, and 1/ε∞ − 1/ε₀, as a mean over directions, is 0.0500. The longitudinal polar modes that screen most lie between 11 and 25 meV.", "Electrons, at the zone-boundary point k = (0, 0, 1.5): the conductivity mass is 0.26, and α uses ⟨√m⟩² = 0.32. Summed over the polar modes, α is 0.90, and with a mean phonon of 16 meV the length √(ħ/2mω) is 27.3 Å. The polaron is bound by 14.5 meV, and its mass is 0.32. With the band's anisotropy, the coupling is taken to add to the polaron's mass as α = 1.06 would in a round band. By direction and band, the masses run from about 0.18 to 1.7 or more, so one mass stands for them only roughly.", "Holes, at the zone-boundary point k = (0, 0, 1.5): the conductivity mass is 0.80, and α uses ⟨√m⟩² = 0.73, over 2 bands. Summed over the polar modes, α is 1.31, and with a mean phonon of 16 meV the length √(ħ/2mω) is 18.0 Å. The polaron is bound by 21.2 meV, and its mass is 1.0. By direction and band, the masses run from about 0.24 to 1.5 or more, so one mass stands for them only roughly.", "With so narrow a calculated gap, ε∞ and a light band's mass can be far off, and the polarons' values with them."]}, "run_times": {"this_property": ["r²SCAN+rVV10 finite-difference Γ-point phonons with their ground state (8 atoms, 128 k-points): 37 s on 16 vCPUs (AMD EPYC).", "r²SCAN DFPT permittivity and Born charges with their ground state (8 atoms, 128 k-points, further k-points of its own for the field's response): 22 s on 16 vCPUs (AMD EPYC).", "r²SCAN+rVV10 single point with band energies (8 atoms, 50 k-points, bands at 56 k-points): 14 s on 4 vCPUs (AMD EPYC).", "Together these used 17 vCPU-minutes."]}}